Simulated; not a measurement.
{"formula": "CaYAuSe3", "space_group": "Cmcm", "property": "electric field gradients and quadrupole couplings", "method": {"name": "r²SCAN", "program": "dft", "known_error": "These runs use's own PAW data, which differ from the ground state's."}, "notes": ["The gradients are for atoms at rest. Vzz is the tensor's principal value of largest size. A coupling is the size of eQVzz/h, for the isotope's tabulated quadrupole moment Q (Stone, IAEA, INDC(NDS)-0833, 2021). A site's number counts its element's sites in the structure's order.", "Spin–orbit coupling is left out, which can move the gradients at and beside Au. In our tests it moved some heavy elements' by next to nothing, and Bi's in Bi₂Se₃ by over half.", "The remaining notes are on the crystal's structure and ground state.", "The gap in r²SCAN is typically 20 to 30% too narrow, by our tests."], "values": {"sites": {"Ca": {"Vzz_1e21_V_per_m2": -1.13, "asymmetry": 0.71, "isotope": "43Ca", "quadrupole_coupling_size_MHz": 1.11, "highest_NQR_line_MHz": 0.226}, "Y": {"Vzz_1e21_V_per_m2": 3.34, "asymmetry": 0.2}, "Au": {"Vzz_1e21_V_per_m2": 12.1, "asymmetry": 0.69, "Vzz_axis": "along a", "isotope": "197Au", "quadrupole_coupling_size_MHz": 161, "highest_NQR_line_MHz": 86.4}, "Se1": {"Vzz_1e21_V_per_m2": -12.8, "asymmetry": 0.06}, "Se2": {"Vzz_1e21_V_per_m2": 19.6, "asymmetry": 0.05}}}, "structure": {"cell": {"a": 4.037, "b": 13.502, "c": 10.702}, "sites": [["Ca", "4c", 0, 0.2357, 0.25], ["Y", "4a", 0, 0, 0], ["Au", "4c", 0, 0.5292, 0.25], ["Se", "4c", 0, 0.9002, 0.25], ["Se", "8f", 0, 0.3541, 0.5601]], "relaxed_in": "r²SCAN", "starting_structure": "a calculated one from the Alexandria database"}, "ground_state": {"method": "r²SCAN", "program": "dft", "energy_above_hull_meV_per_atom": 97, "magnetic_order": "none"}, "notes_on_the_results": {"notes": ["By Löwdin's projections in the DFT code, Au's d orbitals hold 9.72 electrons, and dxy + dx²−y² − (dxz + dyz)/2 − dz² is −0.02, with z along the axis of Vzz. These counts move charge from anions to cations, so they compare only between sites with like neighbours, and to about 0.03 electron. A positive imbalance makes Vzz more positive, but uneven p orbitals, which aren't counted, often outweigh it.", "The gradient at Au is less sure than the known error says. Those of linear gold(I) were 11 to 38% too small, and those of square-planar gold(III) up to 1.9 mm/s off, most of all where the measured one is near zero."]}, "run_times": {"this_property": ["r²SCAN single point with electric field gradients (12 atoms, 144 k-points): 47 s on 4 vCPUs (Intel Xeon).", "r²SCAN single point (12 atoms, 144 k-points): 53 s on 4 vCPUs (Intel Xeon).", "Together these used 6.7 vCPU-minutes."]}}